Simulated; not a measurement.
{"formula": "La3TeS2", "space_group": "P-3m1", "property": "electric field gradients and quadrupole couplings", "method": {"name": "r²SCAN+rVV10", "program": "dft", "known_error": "In our tests on 74 crystals, 83 quadrupole couplings of various elements lay typically 10% from the measured ones, and within 25% four times in five, though small ones can be far off."}, "notes": ["The gradients are for atoms at rest. Vzz is the tensor's principal value of largest size. A coupling is the size of eQVzz/h, for the isotope's tabulated quadrupole moment Q (Stone, IAEA, INDC(NDS)-0833, 2021). A site's number counts its element's sites in the structure's order.", "Spin–orbit coupling is left out, which can move the gradients at and beside Te. In our tests it moved some heavy elements' by next to nothing, and Bi's in Bi₂Se₃ by over half."], "caution": "Some of these results are doubtful; see the notes after them.", "structure": {"cell": {"a": 4.273, "c": 10.578}, "sites": [["La", "1a", 0, 0, 0], ["La", "2d", "1/3", "2/3", 0.3025], ["Te", "1b", 0, 0, 0.5], ["S", "2d", "1/3", "2/3", 0.8458]], "relaxed_in": "r²SCAN+rVV10", "starting_structure": "a calculated one from the Open Quantum Materials Database"}, "values": {"sites": {"La1": {"Vzz_1e21_V_per_m2": 2.47, "asymmetry": 0.0, "Vzz_axis": "along c", "isotope": "139La", "quadrupole_coupling_size_MHz": 12.3, "highest_NQR_line_MHz": 2.64}, "La2": {"Vzz_1e21_V_per_m2": 0.63, "asymmetry": 0.0, "Vzz_axis": "along c", "isotope": "139La", "quadrupole_coupling_size_MHz": 3.13, "highest_NQR_line_MHz": 0.672}, "Te": {"Vzz_1e21_V_per_m2": 3.63, "asymmetry": 0.0}, "S": {"Vzz_1e21_V_per_m2": -0.29, "asymmetry": 0.0, "isotope": "33S", "quadrupole_coupling_size_MHz": 0.489, "highest_NQR_line_MHz": 0.244}}}, "ground_state": {"method": "r²SCAN+rVV10", "program": "dft", "energy_above_hull_meV_per_atom": 18, "magnetic_order": "none"}, "notes_on_the_results": {"notes": ["At Te and S, a coarser mesh of k-points may change the gradient by up to a quarter, or by 0.04 × 10²¹ V/m² where it is small."]}, "run_times": {"this_property": ["r²SCAN+rVV10 single point with electric field gradients, 2 runs (6 atoms): 8 s (1,125 k-points) and 16 s (2,888 k-points) on 16 vCPUs (AMD EPYC)."]}}